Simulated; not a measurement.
{"series": "surface segregation, as the dopant changes (its sublattice: anion sites; crystal: GaN; face: (000-1); cover: H; with one top atom in four uncovered)", "what_changes": "the dopant", "about": "These values are gathered from the members' own records, and the series may have further members that aren't given here. A pair of members is compared in the methods that have both. The methods disagree on it if two put it in opposite orders, each by more than any stated margin, and it's otherwise too close to tell if one is within that margin. Signs are counted likewise. A percentage is null where the mean size is within the margin. Agreement between methods doesn't show that they're right.", "quantities": [{"quantity": "the segregation energy from a deep layer to the lowest site in the outermost layer of the atoms that it replaces, with any cover left in place, in eV", "methods_and_checks": ["Plane-wave PAW DFT on slabs in the DFT code, with no zero-point terms. The structures were relaxed with r²SCAN+rVV10, and any other method is a single point on those. This sort of step missed our check against measurements. Against 6 measured segregation enthalpies on Si(001) and Ge(001), r²SCAN+rVV10 was off by 0.29 eV on average (53% of their mean size), and too low in 4. On the same structures the error was 0.30 eV (53%) in HSE06-D3(BJ), 0.26 eV (47%) in rev-vdW-DF2, 0.28 eV (51%) in RPBE. Of 9 differences over 0.3 eV between those cases, r²SCAN+rVV10 had the right sign in 8, and was off by 0.39 eV (72%) on average. The references are all one laboratory's, from growth that may not have reached equilibrium, and no compound was checked. RPBE has no dispersion term, so can put a state that dispersion binds, as it does a large adsorbed molecule, far too high. The methods' agreement is therefore also counted without it. "], "members": [{"member": "As", "r²SCAN+rVV10": -2.71, "HSE06-D3(BJ)": -2.6, "rev-vdW-DF2": -2.63, "RPBE": -2.66, "ωB97M-V": -2.76}, {"member": "C", "note": "Its own record lists a doubt.", "r²SCAN+rVV10": -0.79, "HSE06-D3(BJ)": -1.01, "rev-vdW-DF2": -0.48, "RPBE": -0.42}, {"member": "O", "note": "Its own record lists a doubt. The program warned of one of its states in HSE06-D3(BJ) and RPBE.", "r²SCAN+rVV10": -0.82, "HSE06-D3(BJ)": -0.93, "rev-vdW-DF2": -0.81, "RPBE": -0.75}, {"member": "P", "r²SCAN+rVV10": -1.99, "HSE06-D3(BJ)": -1.89, "rev-vdW-DF2": -1.87, "RPBE": -1.86, "ωB97M-V": -2.08}, {"member": "S", "note": "Its own record lists a doubt. The program warned of one of its states in HSE06-D3(BJ) and RPBE.", "r²SCAN+rVV10": -1.69, "HSE06-D3(BJ)": -1.63, "rev-vdW-DF2": -1.66, "RPBE": -1.69}, {"member": "Sb", "note": "Its own record lists a doubt.", "r²SCAN+rVV10": -4.74, "HSE06-D3(BJ)": -4.5, "rev-vdW-DF2": -4.57, "RPBE": -4.69, "ωB97M-V": -4.72}], "agreement": {"margin": 0.03, "all methods but RPBE": {"on_each_member's_sign": {"agree": 6, "disagree": 0}, "on_each_pair's_order": {"agree": 14, "disagree": 1}}, "all methods": {"on_each_member's_sign": {"agree": 6, "disagree": 0}, "on_each_pair's_order": {"agree": 14, "disagree": 1}}, "HSE06-D3(BJ) against r²SCAN+rVV10": {"on_each_member's_sign": {"agree": 6, "disagree": 0}, "on_each_pair's_order": {"agree": 14, "disagree": 0, "too_close_to_tell": 1}, "mean_difference": 0.03, "mean_absolute_difference_as_percent_of_the_mean_size": 6.6, "mean_absolute_difference_in_changes_between_members_as_percent_of_their_mean_size": 11.7}, "rev-vdW-DF2 against r²SCAN+rVV10": {"on_each_member's_sign": {"agree": 6, "disagree": 0}, "on_each_pair's_order": {"agree": 14, "disagree": 0, "too_close_to_tell": 1}, "mean_difference": 0.12, "mean_absolute_difference_as_percent_of_the_mean_size": 5.7, "mean_absolute_difference_in_changes_between_members_as_percent_of_their_mean_size": 7.6}, "ωB97M-V against r²SCAN+rVV10": {"on_each_member's_sign": {"agree": 3, "disagree": 0}, "on_each_pair's_order": {"agree": 3, "disagree": 0}, "mean_difference": -0.04, "mean_absolute_difference_as_percent_of_the_mean_size": 1.7, "mean_absolute_difference_in_changes_between_members_as_percent_of_their_mean_size": 4.0}, "RPBE against r²SCAN+rVV10": {"on_each_member's_sign": {"agree": 6, "disagree": 0}, "on_each_pair's_order": {"agree": 14, "disagree": 0, "too_close_to_tell": 1}, "mean_difference": 0.112, "mean_absolute_difference_as_percent_of_the_mean_size": 5.3, "mean_absolute_difference_in_changes_between_members_as_percent_of_their_mean_size": 8.2}}}, {"quantity": "the segregation energy from a deep layer to the lowest site in the second outermost layer of the atoms that it replaces, with any cover left in place, in eV", "methods_and_checks": ["Plane-wave PAW DFT on slabs in the DFT code, with no zero-point terms. The structures were relaxed with r²SCAN+rVV10, and any other method is a single point on those. This sort of step missed our check against measurements. Against 6 measured segregation enthalpies on Si(001) and Ge(001), r²SCAN+rVV10 was off by 0.29 eV on average (53% of their mean size), and too low in 4. On the same structures the error was 0.30 eV (53%) in HSE06-D3(BJ), 0.26 eV (47%) in rev-vdW-DF2, 0.28 eV (51%) in RPBE. Of 9 differences over 0.3 eV between those cases, r²SCAN+rVV10 had the right sign in 8, and was off by 0.39 eV (72%) on average. The references are all one laboratory's, from growth that may not have reached equilibrium, and no compound was checked. RPBE has no dispersion term, so can put a state that dispersion binds, as it does a large adsorbed molecule, far too high. The methods' agreement is therefore also counted without it. "], "members": [{"member": "As", "r²SCAN+rVV10": -0.39, "HSE06-D3(BJ)": -0.36, "rev-vdW-DF2": -0.4, "RPBE": -0.43, "ωB97M-V": -0.41}, {"member": "C", "note": "Its own record lists a doubt.", "r²SCAN+rVV10": -0.26, "HSE06-D3(BJ)": -0.37, "rev-vdW-DF2": -0.18, "RPBE": -0.15}, {"member": "O", "note": "Its own record lists a doubt. The program warned of one of its states in HSE06-D3(BJ).", "r²SCAN+rVV10": -0.03, "HSE06-D3(BJ)": -0.05, "rev-vdW-DF2": -0.05, "RPBE": -0.03}, {"member": "P", "r²SCAN+rVV10": -0.28, "HSE06-D3(BJ)": -0.27, "rev-vdW-DF2": -0.28, "RPBE": -0.28, "ωB97M-V": -0.3}, {"member": "S", "note": "Its own record lists a doubt. The program warned of one of its states in HSE06-D3(BJ).", "r²SCAN+rVV10": -0.17, "HSE06-D3(BJ)": -0.14, "rev-vdW-DF2": -0.24, "RPBE": -0.29}, {"member": "Sb", "note": "Its own record lists a doubt.", "r²SCAN+rVV10": -0.68, "HSE06-D3(BJ)": -0.61, "rev-vdW-DF2": -0.72, "RPBE": -0.79, "ωB97M-V": -0.71}], "agreement": {"margin": 0.03, "all methods but RPBE": {"on_each_member's_sign": {"agree": 5, "disagree": 0, "too_close_to_tell": 1}, "on_each_pair's_order": {"agree": 12, "disagree": 2, "too_close_to_tell": 1}}, "all methods": {"on_each_member's_sign": {"agree": 5, "disagree": 0, "too_close_to_tell": 1}, "on_each_pair's_order": {"agree": 11, "disagree": 2, "too_close_to_tell": 2}}, "HSE06-D3(BJ) against r²SCAN+rVV10": {"on_each_member's_sign": {"agree": 5, "disagree": 0, "too_close_to_tell": 1}, "on_each_pair's_order": {"agree": 13, "disagree": 0, "too_close_to_tell": 2}, "mean_difference": 0.00167, "mean_absolute_difference_as_percent_of_the_mean_size": 14.9, "mean_absolute_difference_in_changes_between_members_as_percent_of_their_mean_size": 27.2}, "rev-vdW-DF2 against r²SCAN+rVV10": {"on_each_member's_sign": {"agree": 5, "disagree": 0, "too_close_to_tell": 1}, "on_each_pair's_order": {"agree": 13, "disagree": 1, "too_close_to_tell": 1}, "mean_difference": -0.01, "mean_absolute_difference_as_percent_of_the_mean_size": 12.2, "mean_absolute_difference_in_changes_between_members_as_percent_of_their_mean_size": 22.4}, "ωB97M-V against r²SCAN+rVV10": {"on_each_member's_sign": {"agree": 3, "disagree": 0}, "on_each_pair's_order": {"agree": 3, "disagree": 0}, "mean_difference": -0.0233, "mean_absolute_difference_as_percent_of_the_mean_size": 5.2, "mean_absolute_difference_in_changes_between_members_as_percent_of_their_mean_size": 2.5}, "RPBE against r²SCAN+rVV10": {"on_each_member's_sign": {"agree": 5, "disagree": 0, "too_close_to_tell": 1}, "on_each_pair's_order": {"agree": 12, "disagree": 1, "too_close_to_tell": 2}, "mean_difference": -0.0267, "mean_absolute_difference_as_percent_of_the_mean_size": 21.0, "mean_absolute_difference_in_changes_between_members_as_percent_of_their_mean_size": 38.7}}}]}